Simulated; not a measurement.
{"material": "amorphous Sn₅₂Ga₂₄Zn₂₄ oxide", "family": "amorphous oxide semiconductors", "design": {"base": "Sn", "second": "Ga", "second_percent": 24, "third": "Zn", "third_percent": 24, "fourth": null, "fourth_percent": 0}, "nominal_atomic_percent": {"Ga": 9.09, "O": 62.12, "Sn": 19.7, "Zn": 9.09}, "method": "One cell of this glass, which learned potentials quenched from the melt and DFT then relaxed. One cell's values scatter about the glass's. Springs kept the hot anions from pairing. So fast a quench leaves more disorder than a real glass has, and the composition may really crystallise or unmix. VASP then calculated the cells in r²SCAN+rVV10 at one k-point, without spin. A cell counts as relaxed if no force is over 0.15 eV/Å. A learned potential proposes how the ions follow a strain or a field, and directions in which it slides are pinned. That can leave one cell's modulus a fifth too high. The moduli are Voigt's averages, an upper bound. Neighbours are counted within 1.32 times the cation's usual distance to its three nearest anions, and their means are over the cations. The mean bond length averages each kind of bond's median. The formation energy is from the elements' crystals and molecules, whose runs had their own cutoff and k-meshes, with no correction. The electrons' responses are plain r²SCAN's. ε∞ is from our DFT code, by perturbation theory on a 3×3×3 mesh, with the cells as VASP had relaxed them. The ions' part of κ is VASP's, with Born charges from a finite field at one k-point. The spectrum is VASP's, of independent electrons on a 3×3×3 mesh, with the empty bands raised by HSE06's shift. Tauc's line is fitted where α is 30,000 to 200,000 per cm, and no gap is given where it ends well below the cells' lowest transitions. The index is at 633 nm, from our DFT code's ε∞, with that spectrum's dispersion.", "check_against_measurements": {"summary": "Against measurements on dense films and bulk glasses of oxides and oxynitrides, this method's mean error, and its root-mean-square error in a change, were: density 1% low and 5% (45 cases); Young's modulus 18% low and 21% (29 cases); index 1% high and 3% (34 cases); dielectric constant κ 3% low and 37% (76 cases); Tauc gap 13% low and 23% (31 cases, and 1 with no value). Over amorphous materials of all sorts, they were 1% high and 2% for 50 bond lengths, and 1% high and 13% for 53 coordination numbers. No formation energy or thermal conductivity was compared. Those cases had ε∞ from VASP's finite field at one k-point, so the index and κ with our DFT code's ε∞ haven't been compared with measurements.", "properties": {"density": {"bar": "met", "least_change_taken_as_resolved": "12%"}, "Young's modulus": {"bar": "missed, with an error in a change of 21% (23% among films), against a bar of 11% and 64% for predicting no change", "least_change_taken_as_resolved": "26%"}, "refractive index": {"bar": "missed, with an error in a change of 4.1% among films, against a bar of 3.5% and 19% for predicting no change", "least_change_taken_as_resolved": "7%"}, "dielectric constant κ": {"bar": "missed, with an error in a change of 37% (45% among films), against a bar of 15% and 90% for predicting no change", "least_change_taken_as_resolved": "57%"}, "mean bond length": {"bar": "missed, with an error in a change of 2.7% among films, against a bar of 2% and 22% for predicting no change", "least_change_taken_as_resolved": "4%"}, "mean coordination number": {"bar": "missed, with an error in a change of 13% (15% among films), against a bar of 10% and 69% for predicting no change", "least_change_taken_as_resolved": "17%"}}}, "atoms_in_the_cell": {"Ga": 10, "O": 64, "Sn": 20, "Zn": 9}, "density_g_per_cm3": 6.133, "youngs_modulus_gpa": 124.072, "mean_coordination": 5.282, "mean_bond_length_angstrom": 2.022, "formation_energy_ev_per_atom": -1.78, "static_dielectric_constant": 13.347, "refractive_index": 2.081, "bulk_modulus_gpa": 113.538, "shear_modulus_gpa": 47.073, "electronic_dielectric_constant": 4.134, "hse06_gap_between_levels_at_gamma_ev": 2.231, "failures": [], "structure_from_the_learned_potential": {"cubic_cell_side_angstrom": 10.834, "positions_angstrom": {"Ga": [[10.152, 4.746, 3.734], [1.428, 10.618, 5.301], [7.591, 6.626, 4.703], [10.642, 10.586, 2.561], [7.771, 9.387, 2.371], [0.32, 6.435, 1.125], [7.144, 0.243, 5.313], [2.052, 7.038, 9.402], [6.201, 10.591, 7.876], [1.021, 3.507, 8.795]], "O": [[8.917, 9.25, 0.525], [9.66, 0.954, 1.564], [1.152, 8.823, 4.776], [2.822, 7.962, 7.976], [6.382, 5.348, 4.074], [9.98, 0.64, 9.65], [7.478, 8.064, 9.108], [7.664, 4.745, 9.242], [9.031, 6.312, 3.374], [7.436, 4.514, 1.266], [8.681, 2.858, 7.733], [5.994, 7.022, 0.647], [6.527, 10.334, 3.798], [2.907, 3.572, 6.996], [5.052, 9.206, 8.086], [5.153, 3.174, 5.062], [2.727, 3.117, 9.739], [4.442, 4.887, 2.338], [0.346, 5.917, 4.822], [1.499, 10.28, 9.542], [6.935, 10.66, 1.278], [5.429, 3.218, 7.909], [4.27, 2.052, 1.698], [3.692, 10.571, 2.718], [2.134, 5.596, 0.776], [8.992, 7.771, 5.456], [1.896, 1.705, 0.913], [5.056, 6.106, 8.191], [3.98, 0.966, 8.431], [9.419, 6.696, 8.105], [1.94, 10.36, 7.034], [4.12, 8.39, 5.22], [1.023, 9.919, 1.34], [0.256, 3.324, 5.05], [4.74, 4.882, 10.557], [6.964, 7.868, 3.109], [9.842, 9.117, 8.293], [0.501, 7.395, 10.289], [3.728, 7.856, 2.516], [6.609, 2.447, 2.782], [2.975, 1.182, 5.111], [9.421, 9.448, 3.29], [2.138, 3.401, 3.017], [8.894, 3.468, 3.555], [3.199, 7.836, 10.71], [6.616, 7.377, 6.253], [8.222, 2.406, 10.768], [10.438, 0.228, 6.088], [7.096, 0.669, 9.141], [0.833, 7.459, 2.528], [5.581, 2.424, 10.507], [2.187, 5.37, 8.671], [0.556, 1.964, 7.784], [7.638, 10.064, 6.772], [0.107, 4.494, 7.436], [3.076, 5.836, 5.279], [0.945, 0.632, 3.683], [5.663, 0.712, 6.374], [9.242, 6.415, 0.489], [8.106, 1.803, 5.318], [0.112, 3.763, 10.383], [8.214, 4.892, 5.795], [10.728, 4.702, 1.941], [3.866, 10.397, 10.668]], "Sn": [[4.656, 7.55, 6.904], [4.115, 6.39, 1.041], [10.412, 7.759, 4.055], [3.988, 4.462, 8.709], [9.968, 2.174, 6.244], [2.893, 9.314, 1.307], [1.512, 4.703, 5.935], [3.195, 9.897, 8.588], [7.055, 2.732, 9.107], [5.65, 3.64, 1.33], [0.184, 10.737, 8.072], [4.208, 2.062, 6.502], [8.282, 8.23, 7.23], [2.707, 1.516, 3.085], [3.745, 1.551, 10.514], [7.136, 3.513, 4.547], [8.931, 4.885, 7.622], [8.377, 0.323, 10.78], [1.479, 3.73, 1.13], [9.391, 7.89, 9.931]], "Zn": [[6.399, 6.477, 9.675], [2.569, 7.551, 4.265], [9.063, 4.417, 0.067], [7.538, 6.393, 1.788], [8.488, 2.528, 1.967], [4.447, 4.877, 4.283], [5.278, 8.689, 3.738], [0.568, 0.57, 0.09], [5.628, 0.698, 2.431]]}}, "structure_relaxed_by_dft": {"cubic_cell_side_angstrom": 10.824, "positions_angstrom": {"Ga": [[10.149, 4.737, 3.745], [1.438, 10.617, 5.295], [7.581, 6.634, 4.691], [10.627, 10.575, 2.563], [7.762, 9.37, 2.355], [0.319, 6.441, 1.129], [7.142, 0.229, 5.305], [2.042, 7.018, 9.391], [6.182, 10.563, 7.872], [1.029, 3.498, 8.791]], "O": [[8.904, 9.239, 0.535], [9.64, 0.953, 1.564], [1.154, 8.826, 4.772], [2.799, 7.94, 7.951], [6.374, 5.339, 4.066], [9.961, 0.622, 9.633], [7.469, 8.083, 9.102], [7.633, 4.743, 9.226], [9.039, 6.31, 3.372], [7.429, 4.507, 1.268], [8.673, 2.848, 7.729], [5.988, 7.03, 0.631], [6.528, 10.315, 3.777], [2.906, 3.556, 6.981], [5.038, 9.163, 8.065], [5.141, 3.169, 5.065], [2.735, 3.095, 9.726], [4.437, 4.897, 2.34], [0.365, 5.929, 4.833], [1.513, 10.298, 9.541], [6.906, 10.646, 1.258], [5.427, 3.204, 7.895], [4.251, 2.065, 1.69], [3.685, 10.568, 2.711], [2.136, 5.598, 0.758], [8.994, 7.761, 5.462], [1.88, 1.712, 0.934], [5.039, 6.096, 8.178], [4.002, 0.94, 8.42], [9.395, 6.683, 8.116], [1.95, 10.351, 7.033], [4.105, 8.416, 5.211], [1.015, 9.91, 1.333], [0.262, 3.334, 5.054], [4.725, 4.869, 10.551], [6.956, 7.847, 3.108], [9.859, 9.094, 8.271], [0.498, 7.41, 10.28], [3.736, 7.851, 2.506], [6.589, 2.437, 2.784], [2.97, 1.181, 5.107], [9.408, 9.432, 3.3], [2.15, 3.426, 3.037], [8.882, 3.458, 3.559], [3.193, 7.834, 10.693], [6.604, 7.372, 6.248], [8.224, 2.41, 10.749], [10.425, 0.224, 6.075], [7.09, 0.662, 9.129], [0.859, 7.455, 2.541], [5.582, 2.421, 10.494], [2.184, 5.348, 8.649], [0.556, 1.959, 7.773], [7.642, 10.051, 6.772], [0.106, 4.504, 7.437], [3.1, 5.856, 5.317], [0.94, 0.654, 3.678], [5.646, 0.684, 6.352], [9.23, 6.412, 0.489], [8.09, 1.805, 5.333], [0.117, 3.768, 10.38], [8.211, 4.885, 5.79], [10.722, 4.699, 1.948], [3.869, 10.376, 10.666]], "Sn": [[4.628, 7.52, 6.869], [4.12, 6.391, 1.032], [10.41, 7.756, 4.063], [3.994, 4.447, 8.699], [9.957, 2.168, 6.229], [2.884, 9.305, 1.309], [1.521, 4.714, 5.946], [3.194, 9.865, 8.581], [7.05, 2.726, 9.092], [5.641, 3.638, 1.334], [0.191, 10.726, 8.063], [4.205, 2.044, 6.499], [8.274, 8.22, 7.223], [2.701, 1.529, 3.085], [3.753, 1.535, 10.501], [7.121, 3.508, 4.548], [8.922, 4.874, 7.62], [8.359, 0.323, 10.77], [1.483, 3.737, 1.143], [9.38, 7.893, 9.922]], "Zn": [[6.4, 6.483, 9.65], [2.566, 7.549, 4.243], [9.06, 4.411, 0.069], [7.527, 6.383, 1.786], [8.477, 2.532, 1.961], [4.438, 4.875, 4.288], [5.271, 8.687, 3.73], [0.554, 0.592, 0.093], [5.609, 0.687, 2.423]]}}, "run_times": ["r²SCAN response to a field in our DFT code, 4 runs (98 to 103 atoms): 26 to 29 s each on one H100."]}